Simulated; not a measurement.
{"material": "amorphous SiO₂/largely crystalline HfO₂ with an oxide layer of 75% Ba and 25% Y", "family": "dipole layers between amorphous silica and largely crystalline hafnia", "design": {"dopant": "Ba", "codopant": "Y", "share": 25}, "added_cations_1e14_per_cm2": {"Ba": 5.44, "Y": 1.81}, "method": "Learned potentials made this structure. NEP89 quenched the two films, and PET-MAD relaxed them, and then, with every mass set to 25 u, melted the middle of the stack at 5000 K, held it at 3200 K for 4.5 ps, cooled it to 1400 K in 9 ps and then to 100 K, and relaxed it. r²SCAN at 500 eV (PAW, Γ point, dipole correction) then relaxed it for up to 12 steps, towards 0.12 eV/Å. Atoms tagged 0 stayed where the potentials put them, and those tagged 2 moved as one body. The undoped stacks' and crystalline oxides' values were calculated beforehand in the DFT code, with the same PAW files. A threshold shift is the vacuum step of a blank, which is the same stack with a layer of HfO₂, less this stack's.", "check_against_measurements": "This method missed its check: for six elements, differences between mean shifts were 0.32 V off, where 0.25 was allowed and predicting no change gives 0.44. That supports a large change's direction, and not its size. The other quantities are unchecked. No measured shift was compared for Ba. Measured with Y alone, in other stacks: −0.14 V for 0.1 nm of its oxide, and −0.22 V for 0.7 nm (Zheng et al., IEEE Transactions on Electron Devices, 2022).", "limits": "There is no silicon channel, gate metal or fixed charge, and the layer was put at the interface by hand. The potentials have no explicit long-range electrostatics. PET-MAD's energies favour large dipoles more than r²SCAN's do, so it probably exaggerates differences between layers. The slab's free faces can set its gap. The melt's height is fixed by an assumed volume for each oxide, which the added thickness mostly repeats.", "note": "This is one small glass. Its step scatters from glass to glass by 0.6 to 1.2 V, depending on the layer, so only the mean of many is a prediction. A state's shares are as the DFT code divides it among the atoms, and another division would give other shares.", "zero_of_the_shifts": "The blank only adds HfO₂ to HfO₂, which should shift nothing, yet its vacuum step lies 0.26 ± 0.05 V from that of the stack with no layer, for an unknown cause. So the zero of these shifts is unsure by about that much, and those from the blank were mostly more negative than the measured ones.", "threshold_shift_of_all_cells_V": {"mean": -1.22, "standard_error": 0.086, "cells": 128, "mean_from_the_stack_with_no_layer": -0.955}, "r2SCAN": {"vacuum_step_hafnia_less_silica_eV": -0.604, "slab_gap_eV": 4.061, "highest_filled_state_shares": {"O": 0.94, "Si": 0.0, "Hf": 0.05, "Ba": 0.01, "Y": 0.01}, "lowest_empty_state_shares": {"O": 0.62, "Si": 0.07, "Hf": 0.03, "Ba": 0.25, "Y": 0.03}, "threshold_shift_V": -1.019, "largest_force_left_eV_per_angstrom": 0.05, "dopants": {"Ba": {"effective_coordination_number": 5.28, "oxygen_bond_angstrom": 2.694, "share_of_its_oxygens_on_Si": 0.59, "share_of_its_oxygens_on_Hf": 0.48}, "Y": {"effective_coordination_number": 4.97, "oxygen_bond_angstrom": 2.254, "share_of_its_oxygens_on_Si": 0.18, "share_of_its_oxygens_on_Hf": 0.82}}, "Si_O_Si_bridges": 44, "oxygens_on_one_Si": 9, "O_O_bonds": 0}, "structure_from_the_learned_potentials": {"cell_angstrom": [10.5, 10.5, 29.0], "elements": "O Si O Si O O O Si Si Si Si O O O O O O O Si O O O O O O O O Si Si O O O Si Si Si Si O O O O O Si O Si Si O O Si O O O Si Si Si O O Si O O O O O O O O O O Si Si O O Si O O O O Hf O Hf O Hf O O O O O O O Hf O O O O Hf O Hf Hf Hf Hf Hf O O O O O O O O Hf Hf O O O O O O O O Hf Hf O O Hf O Hf O O Hf O Hf O Hf O O Hf O Hf O Hf Hf O Hf O O Ba O Ba Ba O O Ba Y Ba O O O Y Ba O O O", "tags": "11100011011101111000110011011101001011001111000111100000000100000100000112211211111112122112122122112222121111211122211212222222211211212212112211111111111111111", "positions_angstrom": [[7.172, 6.373, 11.989], [2.58, 0.46, 11.553], [6.458, 2.72, 9.477], [8.991, 2.382, 6.114], [5.299, 9.043, 7.013], [9.316, 6.219, 5.028], [3.537, 9.941, 12.307], [8.267, 0.804, 11.384], [4.609, 7.704, 7.596], [0.046, 5.262, 14.239], [6.768, 4.081, 10.31], [0.25, 9.47, 12.257], [9.418, 9.768, 7.375], [9.542, 1.369, 12.226], [6.944, 5.323, 9.283], [2.301, 6.914, 10.588], [4.19, 5.366, 9.306], [3.86, 3.095, 7.901], [1.38, 1.75, 6.472], [6.755, 5.609, 5.02], [0.276, 6.653, 15.13], [4.545, 7.832, 9.227], [10.026, 8.776, 5.026], [5.055, 3.831, 5.761], [5.589, 4.307, 11.423], [8.523, 1.242, 9.835], [8.08, 2.36, 7.467], [3.779, 6.664, 10.179], [8.704, 5.788, 11.598], [9.487, 7.298, 11.809], [10.437, 7.407, 7.225], [6.873, 1.124, 12.049], [5.292, 5.45, 5.694], [2.692, 6.386, 6.044], [2.66, 0.936, 9.188], [8.342, 5.941, 8.653], [5.427, 5.305, 13.829], [9.341, 5.714, 9.942], [0.071, 2.704, 6.386], [8.96, 0.892, 5.409], [1.956, 4.029, 9.382], [0.115, 0.424, 13.048], [9.448, 5.207, 12.967], [9.728, 8.732, 11.2], [9.948, 10.167, 5.877], [8.339, 5.241, 7.212], [8.464, 3.611, 5.194], [7.421, 1.656, 8.728], [8.366, 9.647, 11.316], [10.14, 0.287, 14.539], [1.825, 10.397, 10.171], [4.161, 2.634, 6.379], [5.199, 0.071, 7.528], [8.218, 5.172, 5.594], [0.951, 0.298, 5.874], [2.693, 2.35, 5.707], [10.4, 7.28, 5.594], [2.547, 5.174, 7.138], [3.906, 0.121, 8.506], [10.221, 8.737, 9.666], [8.208, 7.57, 8.494], [5.4, 6.366, 7.06], [3.919, 6.022, 5.01], [6.625, 0.3, 8.235], [1.715, 1.569, 8.036], [1.548, 1.137, 12.658], [4.995, 1.237, 6.402], [9.597, 8.398, 8.225], [3.162, 4.442, 8.465], [3.12, 7.67, 6.938], [1.366, 6.71, 5.193], [5.706, 5.688, 12.308], [3.369, 7.298, 15.419], [1.819, 9.705, 23.985], [1.82, 6.207, 23.99], [7.616, 4.196, 18.793], [3.898, 4.487, 19.935], [1.818, 2.705, 23.986], [4.013, 7.94, 19.844], [7.615, 9.555, 16.914], [3.942, 1.027, 19.757], [0.102, 6.166, 20.387], [2.822, 2.829, 19.648], [6.983, 5.764, 16.634], [5.142, 3.076, 16.198], [4.224, 4.458, 21.976], [2.972, 6.207, 19.975], [9.474, 4.463, 21.975], [2.97, 7.956, 23.561], [2.853, 8.092, 18.125], [8.288, 9.47, 19.807], [9.478, 7.955, 21.976], [2.724, 0.693, 18.039], [2.967, 0.956, 23.558], [6.745, 0.958, 22.173], [9.371, 4.609, 19.848], [0.384, 9.705, 22.456], [5.635, 6.207, 22.46], [9.639, 7.916, 19.846], [6.728, 9.924, 18.634], [9.471, 0.962, 21.973], [1.499, 4.458, 22.171], [9.51, 9.709, 23.924], [9.508, 2.71, 23.926], [5.417, 9.784, 20.318], [9.512, 6.207, 23.932], [0.024, 8.088, 18.061], [9.78, 4.19, 15.215], [9.372, 0.856, 19.782], [6.501, 6.173, 18.619], [6.749, 4.458, 22.17], [5.064, 4.677, 18.245], [5.349, 2.695, 20.172], [2.531, 5.219, 16.884], [4.22, 0.957, 21.976], [7.071, 6.207, 23.989], [4.261, 9.708, 23.934], [10.37, 0.509, 18.043], [1.548, 9.665, 18.528], [8.216, 0.958, 23.558], [0.265, 9.712, 20.298], [4.261, 6.205, 23.929], [8.22, 7.956, 23.56], [1.504, 7.956, 22.17], [2.967, 4.455, 23.56], [7.068, 2.709, 23.987], [6.751, 7.956, 22.172], [5.631, 2.708, 22.46], [7.07, 9.706, 23.986], [6.197, 2.742, 17.96], [5.275, 0.86, 18.12], [5.632, 9.706, 22.461], [7.651, 1.33, 18.94], [8.243, 6.53, 19.477], [0.382, 2.708, 22.457], [5.482, 6.188, 20.375], [8.218, 4.458, 23.559], [1.496, 0.956, 22.169], [8.573, 4.518, 16.783], [0.384, 6.208, 22.46], [1.465, 9.264, 16.345], [1.809, 7.057, 16.599], [4.226, 7.963, 21.979], [4.258, 2.707, 23.928], [1.46, 2.886, 17.378], [7.735, 2.794, 16.557], [5.68, 9.378, 11.085], [0.744, 3.653, 11.287], [8.102, 4.083, 11.277], [2.904, 9.698, 20.102], [7.04, 2.958, 13.938], [4.555, 5.179, 15.961], [2.143, 7.467, 13.004], [3.251, 1.676, 10.589], [4.662, 6.773, 11.622], [5.604, 7.996, 18.385], [9.728, 9.672, 16.381], [3.985, 9.804, 16.096], [1.437, 4.884, 13.557], [10.178, 2.727, 20.189], [10.134, 4.633, 18.022]]}, "structure_after_r2SCAN": {"cell_angstrom": [10.5, 10.5, 29.0], "elements": "O Si O Si O O O Si Si Si Si O O O O O O O Si O O O O O O O O Si Si O O O Si Si Si Si O O O O O Si O Si Si O O Si O O O Si Si Si O O Si O O O O O O O O O O Si Si O O Si O O O O Hf O Hf O Hf O O O O O O O Hf O O O O Hf O Hf Hf Hf Hf Hf O O O O O O O O Hf Hf O O O O O O O O Hf Hf O O Hf O Hf O O Hf O Hf O Hf O O Hf O Hf O Hf Hf O Hf O O Ba O Ba Ba O O Ba Y Ba O O O Y Ba O O O", "tags": "11100011011101111000110011011101001011001111000111100000000100000100000112211211111112122112122122112222121111211122211212222222211211212212112211111111111111111", "positions_angstrom": [[7.253, 6.358, 11.918], [2.688, 0.483, 11.531], [6.484, 2.696, 9.468], [8.991, 2.382, 6.114], [5.299, 9.043, 7.013], [9.316, 6.219, 5.028], [3.676, 9.979, 12.261], [8.348, 0.747, 11.328], [4.609, 7.704, 7.596], [0.22, 5.172, 14.089], [6.819, 4.057, 10.28], [0.347, 9.448, 12.218], [9.418, 9.768, 7.375], [9.633, 1.322, 12.143], [6.95, 5.319, 9.269], [2.339, 6.96, 10.559], [4.197, 5.35, 9.305], [3.86, 3.095, 7.901], [1.38, 1.75, 6.472], [6.755, 5.609, 5.02], [0.405, 6.546, 14.998], [4.574, 7.818, 9.218], [10.026, 8.776, 5.026], [5.055, 3.831, 5.761], [5.64, 4.286, 11.377], [8.576, 1.198, 9.78], [8.08, 2.36, 7.467], [3.808, 6.657, 10.17], [8.787, 5.758, 11.548], [9.578, 7.262, 11.778], [10.437, 7.407, 7.225], [6.941, 1.037, 11.975], [5.292, 5.45, 5.694], [2.692, 6.386, 6.044], [2.682, 0.958, 9.18], [8.342, 5.941, 8.653], [5.57, 5.272, 13.758], [9.379, 5.706, 9.892], [0.071, 2.704, 6.386], [8.96, 0.892, 5.409], [1.943, 4.025, 9.35], [0.217, 0.41, 12.985], [9.564, 5.145, 12.872], [9.828, 8.692, 11.176], [9.948, 10.167, 5.877], [8.339, 5.241, 7.212], [8.464, 3.611, 5.194], [7.441, 1.635, 8.723], [8.463, 9.597, 11.281], [10.273, 0.298, 14.478], [1.88, 10.414, 10.181], [4.161, 2.634, 6.379], [5.199, 0.071, 7.528], [8.218, 5.172, 5.594], [0.951, 0.298, 5.874], [2.693, 2.35, 5.707], [10.4, 7.28, 5.594], [2.547, 5.174, 7.138], [3.906, 0.121, 8.506], [10.292, 8.713, 9.631], [8.208, 7.57, 8.494], [5.4, 6.366, 7.06], [3.919, 6.022, 5.01], [6.625, 0.3, 8.235], [1.715, 1.569, 8.036], [1.647, 1.138, 12.634], [4.995, 1.237, 6.402], [9.597, 8.398, 8.225], [3.162, 4.442, 8.465], [3.12, 7.67, 6.938], [1.366, 6.71, 5.193], [5.794, 5.668, 12.246], [3.523, 7.099, 15.255], [2.056, 9.581, 23.691], [2.057, 6.083, 23.695], [7.842, 4.086, 18.527], [4.116, 4.373, 19.647], [2.054, 2.581, 23.691], [4.254, 7.825, 19.57], [7.816, 9.362, 16.649], [4.165, 0.913, 19.466], [0.329, 6.044, 20.098], [3.057, 2.701, 19.353], [7.243, 5.652, 16.364], [5.334, 2.942, 15.952], [4.461, 4.334, 21.681], [3.204, 6.093, 19.7], [9.711, 4.339, 21.68], [3.207, 7.832, 23.266], [3.072, 7.976, 17.872], [8.52, 9.347, 19.526], [9.714, 7.831, 21.682], [2.95, 0.562, 17.739], [3.204, 0.832, 23.264], [6.982, 0.834, 21.878], [9.6, 4.49, 19.568], [0.621, 9.581, 22.162], [5.872, 6.083, 22.166], [9.87, 7.788, 19.579], [6.958, 9.802, 18.365], [9.708, 0.838, 21.679], [1.736, 4.334, 21.877], [9.747, 9.585, 23.63], [9.745, 2.586, 23.631], [5.655, 9.642, 20.027], [9.749, 6.083, 23.637], [0.293, 7.914, 17.799], [10.074, 4.009, 15.027], [9.597, 0.726, 19.497], [6.737, 6.071, 18.33], [6.986, 4.335, 21.875], [5.302, 4.567, 17.972], [5.583, 2.573, 19.862], [2.685, 5.053, 16.722], [4.457, 0.833, 21.681], [7.308, 6.083, 23.694], [4.498, 9.584, 23.639], [10.59, 0.349, 17.762], [1.776, 9.557, 18.261], [8.453, 0.834, 23.263], [0.5, 9.586, 20.009], [4.498, 6.081, 23.634], [8.457, 7.832, 23.265], [1.741, 7.833, 21.875], [3.204, 4.331, 23.265], [7.305, 2.585, 23.692], [6.988, 7.832, 21.877], [5.868, 2.584, 22.165], [7.307, 9.582, 23.692], [6.416, 2.614, 17.712], [5.502, 0.723, 17.836], [5.869, 9.582, 22.166], [7.879, 1.203, 18.656], [8.48, 6.424, 19.169], [0.618, 2.584, 22.162], [5.716, 6.075, 20.08], [8.455, 4.334, 23.265], [1.732, 0.832, 21.874], [8.797, 4.392, 16.537], [0.62, 6.084, 22.165], [1.676, 9.092, 16.052], [1.96, 6.894, 16.478], [4.463, 7.839, 21.684], [4.495, 2.583, 23.634], [1.608, 2.707, 17.087], [7.948, 2.676, 16.308], [5.807, 9.272, 11.071], [0.761, 3.563, 11.253], [8.165, 4.055, 11.212], [3.136, 9.594, 19.823], [7.006, 2.86, 13.86], [4.675, 5.071, 15.799], [2.216, 7.486, 12.985], [3.296, 1.718, 10.555], [4.725, 6.745, 11.587], [5.808, 7.875, 18.08], [9.922, 9.458, 16.142], [4.223, 9.589, 15.878], [1.597, 4.872, 13.341], [10.405, 2.596, 19.871], [10.366, 4.537, 17.756]]}, "run_times": ["melt and quench of 2 cells with the learned potential PET-MAD, 64 runs (161 atoms): 1,936 to 6,638 s each on 4 vCPUs (AMD EPYC, Intel Xeon).", "r²SCAN relaxation, 128 runs (161 atoms): 107 to 960 s each on 16 vCPUs (AMD EPYC, Intel Xeon).", "HSE06 single point, 4 runs (161 atoms): 423 to 945 s each on 16 vCPUs (AMD EPYC, Intel Xeon)."]}